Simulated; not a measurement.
{"what": "The least recoil energy that knocks GaBr off a surface, as in sputtering and in the ion step of plasma atomic layer etching", "surface": "bare amorphous InGaZnO₄, then modified (O replaced by 2 Br: 4 in the cell, or 3.4 per nm²)", "kick": "It's given to the group GaBr, led by its Ga, with ligands that it shared with its neighbours, along the outward normal. All its atoms get the same velocity, whereas a real collision usually hits one. Of a recoil of the Ga alone, only 47% would be the motion of the group as a whole, so its threshold could be quite different.", "series": "Other records change the material, its ending, the modifier, its coverage, the kicked atoms or the angle.", "method": "Born–Oppenheimer molecular dynamics in plane-wave PAW DFT, with r²SCAN in VASP, a cutoff of 400 eV and no dipole correction. It has Γ alone, Gaussian smearing of 0.08 eV, whose free energy it follows, and the PAW files Br, Ga_d, H, In_d, O and Zn.", "search": "The kicked atoms are given one common velocity, and the rest start still, at 0 K. Velocity Verlet moves them on VASP's forces, with no thermostat and a time step that keeps each move under about 0.1 Å. As bonds stretch, the electrons are solved again from spin-polarised starts, and a lower state is taken. A trial near the threshold then goes back to about where that state became the lower. The energy that it still gains is added to the outward motion of the kicked atoms and their ligands. A trial ends once the leading atom has turned back, or has come clear, with whatever it carries, by 2.5 Å more than the covalent radii's sum and at least 4 Å, or by 0.8 Å less once it's over the whole slab and pulled by under 0.2 eV/Å. One that does neither in 1.6 ps or 700 steps, or that nears the slab's next image, counts as not leaving. One that is clear counts as leaving if it has energy to spare. That is its kinetic energy along the normal, less the binding that remains and the numerical drift of the total energy, of which a hot molecule, or one with atoms that weren't kicked, is charged only its rise's share. The binding comes from the slab and the fragment calculated apart, each neutral and as it stands. Kicks are tried until one that takes it off and one that doesn't lie within 6%. That assumes that a stronger kick never does less, which can fail where the atom runs into others or can take them with it.", "limits": "This is one site and one direction, and counts only the first flight. What leaves is taken to be neutral, and the electrons stay in their lowest state that was found. Their total spin is free to change, which a real flight may be too quick for, and would then cost more. There are no vibrations, which would spread the threshold, and no spin–orbit coupling, which would lower it for a heavy open-shell atom. It isn't the ion energy at which sputtering begins, since an ion passes on only part of its energy, and that has to be turned outwards.", "check_against_measurements": "Three thresholds in r²SCAN were checked against electron-beam damage. A threshold's largest part is the energy to free an atom, which was checked by 24 elements' cohesive energies, without zero-point or spin–orbit terms. In r²SCAN those are a mean of 0.36 eV (6%) off, and the differences between elements 0.51 eV (25%), of which 94% have the right sign. The three thresholds meet the marks that were set beforehand, and those differences miss theirs, of 20%. Neither check has a surface of this sort, so it's unchecked.", "slab": "Ga₁₂In₁₂Zn₁₂Br₈H₆O₄₇, over 116 Å². The slab was cut from a glass that the learned potential PET-MAD-S 1.6 quenched from the melt, and that r²SCAN+rVV10 relaxed to zero stress. Its lower part is held, and carries three split water molecules. That potential placed the water, and annealed the slab, and r²SCAN+rVV10 then chose among several forms. Of the surface before its modification: This is one patch of 1.2 nm² of one glass, whose sites differ from each other and from other patches'. The modified layer is the lowest, in r²SCAN+rVV10 in our DFT code, of those that learned potentials proposed after 7,530 trial structures. A plasma leaves a layer that is less ordered, and often thicker. Its lattice is r²SCAN+rVV10's, from our DFT code. Its free atoms were relaxed in r²SCAN in VASP, to a largest force of 0.03 eV/Å.", "threshold_in_r²SCAN": {"no_threshold": "The search was stopped unfinished, for want of computing time. A kick of 18.08 eV took the Ga off, as GaBr. One of 15.26 eV didn't."}, "doubts": ["Some of these results are doubtful; see the notes after them."], "the_kicked_atoms": {"about": "In r²SCAN, before the kick. Bonds are judged by distance, up to 1.25 times the covalent radii's sum, but none is counted between a compound's cations, and only one for an H on a non-metal. Bader's charges scatter by about 0.1 e between like atoms.", "kicked_mass_Da": 149.6, "depth_of_the_Ga_under_the_highest_atom_Å": 3.21, "bonds_to_the_rest_Å": {"Ga–O": [1.84, 1.86, 1.86], "Br–In": [2.85]}, "bonds_within_the_group_Å": {"Ga–Br": [2.33]}, "Bader_charges_e": {"the_kicked_Ga": 1.78, "the_whole_group": 1.3, "mean_of_the_atoms_that_hold_it": {"In": 1.7, "O": -1.27}}, "the_slab's_gap_on_these_k_points_eV": 1.88}, "frozen_removal_energy": {"about": "The energy to take the kicked atoms far away with every atom frozen, theirs and the slab's, as single points on the r²SCAN structure. The slab and the free atoms are each neutral, and each the lowest that a few starting spins led to. The other methods start from r²SCAN's electronic states, and only rVV10 has long-range dispersion. Nothing relaxes, so it's more than a desorption energy.", "eV": {"r²SCAN": 8.51, "r²SCAN+rVV10": 8.94, "PBEsol": 8.23, "RPBE": 6.47, "HSE06": 8.52}, "the_methods": "agree that it costs energy", "spread_eV": 2.46, "spread_%_of_r²SCAN's": 28.9, "moments_in_r²SCAN_μB": {"free GaBr": 0, "the slab that is left": 2.0}}, "trials_in_r²SCAN": [{"kick_eV": 12.21, "outcome": "the Ga turned back", "kicked_atoms_that_tore_off_the_Ga": ["Br"], "others_that_flew_clear_and_were_taken_out": ["Br, with 1.08 eV along the normal"], "after_fs": 170, "steps_calculated": 63, "highest_rise_of_the_group's_centre_Å": 3.08, "gained_by_changes_of_spin_state_eV": 0.03, "drift_of_the_total_energy_%_of_the_kick": 0.9}, {"kick_eV": 15.26, "outcome": "the Ga turned back", "kicked_atoms_that_tore_off_the_Ga": ["Br"], "others_that_flew_clear_and_were_taken_out": ["Br, with 2.29 eV along the normal"], "after_fs": 524, "steps_calculated": 182, "highest_rise_of_the_group's_centre_Å": 3.98, "gained_by_changes_of_spin_state_eV": 0.04, "drift_of_the_total_energy_%_of_the_kick": 2.6}, {"kick_eV": 18.08, "outcome": "GaBr leaves", "kicked_atoms_that_tore_off_the_Ga": ["Br"], "others_that_flew_clear_and_were_taken_out": ["Br, with 4.07 eV along the normal"], "after_fs": 343, "steps_calculated": 129, "highest_rise_of_the_group's_centre_Å": 7.51, "kinetic_energy_along_the_normal_eV": 1.5, "binding_that_remains_eV": 0.01, "spare_eV": 1.38, "gained_by_changes_of_spin_state_eV": 0.03, "drift_of_the_total_energy_%_of_the_kick": 1.0}, {"kick_eV": 19.07, "outcome": "GaBr leaves", "kicked_atoms_that_tore_off_the_Ga": ["Br"], "others_that_flew_clear_and_were_taken_out": ["Br, with 4.6 eV along the normal"], "after_fs": 316, "steps_calculated": 125, "highest_rise_of_the_group's_centre_Å": 7.88, "kinetic_energy_along_the_normal_eV": 1.97, "binding_that_remains_eV": -0.02, "spare_eV": 1.89, "gained_by_changes_of_spin_state_eV": 0.01, "drift_of_the_total_energy_%_of_the_kick": 0.8}], "the_slowest_flight_that_left": {"about": "In r²SCAN, after the kick of 18.08 eV. The rise, the kinetic energy and the pull are along the normal, for the centre of mass of the kicked atoms with any ligands that hung on them, less any that have broken away. Their moment is that within the PAW spheres, which hold only part of it.", "columns": ["fs", "rise_Å", "kinetic_energy_eV", "the_cell's_potential_energy_eV", "pull_back_eV_per_Å", "moment_μB"], "rows": [[12.37, 0.59, 16.17, 1.75, 5.34, 0.0], [21.98, 1.01, 13.7, 3.75, 6.07, 0.0], [36.13, 1.56, 10.41, 6.32, 5.39, 0.0], [49.14, 2.02, 8.68, 7.57, 2.63, 0.4], [65.26, 2.54, 7.58, 8.23, 1.76, 0.57], [82.3, 3.05, 6.73, 9.22, 1.53, 0.62], [100.12, 3.56, 6.03, 9.29, 1.01, 0.62], [118.61, 4.07, 5.64, 9.66, 0.59, 0.62], [175.05, 4.51, 1.41, 9.77, 0.43, 0.0], [202.05, 5.02, 1.12, 10.18, 0.59, 0.0], [232.05, 5.51, 0.81, 9.84, 0.48, 0.0], [265.04, 6.01, 1.06, 10.5, -1.72, 0.0], [292.04, 6.54, 1.68, 9.77, -0.11, 0.0], [316.04, 7.04, 1.38, 10.11, 1.0, 0.0], [343.04, 7.51, 0.83, 10.47, 1.21, 0.0]], "hardest_pull_eV_per_Å": 6.21, "at_a_rise_of_Å": 1.09, "as_GaBr_comes_clear": {"angle_from_the_normal_deg": 20, "kinetic_energy_of_its_sideways_motion_eV": 0.2, "kinetic_energy_of_its_rotation_and_vibration_eV": 0.08, "kinetic_energy_of_the_slab_eV": 1.71, "largest_move_of_an_atom_of_the_slab_Å": 1.45}}, "tests_of_the_method": {"The frozen removal energy in r²SCAN on a shifted 2×2 mesh": {"eV": 8.53, "difference_eV": 0.03, "difference_%": 0.3}}, "structure": {"about": "In Å, with atoms counted from 0.", "cell": [[10.829, 0.0, 0.0], [0.318, 10.751, 0.0], [0.0, 0.0, 25.9]], "symbols": ["O", "O", "Zn", "Zn", "O", "In", "In", "O", "O", "O", "Zn", "O", "O", "In", "Ga", "Ga", "O", "O", "O", "O", "O", "Zn", "O", "In", "In", "O", "O", "O", "O", "In", "O", "In", "Zn", "O", "Ga", "Zn", "In", "O", "Zn", "O", "O", "H", "H", "O", "H", "H", "O", "H", "H", "In", "O", "O", "O", "O", "Ga", "O", "O", "Zn", "O", "O", "Ga", "O", "O", "O", "O", "Ga", "Ga", "In", "Zn", "Zn", "In", "In", "Ga", "O", "O", "O", "Ga", "O", "O", "Zn", "Zn", "O", "O", "O", "Ga", "Ga", "Ga", "O", "Br", "Br", "O", "Br", "Br", "Br", "Br", "Br", "Br"], "positions": [[8.868, 9.608, 3.05], [4.489, 2.702, 5.114], [3.717, 7.121, 3.902], [6.086, 3.032, 4.03], [6.423, 4.947, 3.963], [3.377, 4.463, 5.578], [2.622, 1.39, 5.402], [1.716, 3.176, 5.243], [3.888, 10.652, 4.162], [0.259, 7.92, 5.051], [0.766, 6.134, 4.088], [2.601, 5.678, 4.016], [10.501, 5.272, 5.447], [7.698, 0.346, 4.124], [4.83, 9.322, 5.173], [9.493, 8.29, 4.071], [5.386, 7.717, 4.442], [3.435, 8.628, 6.243], [8.09, 4.944, 6.619], [6.345, 10.305, 5.376], [8.415, 7.617, 5.45], [1.709, 9.127, 5.236], [9.246, 10.39, 5.787], [6.727, 6.307, 5.645], [10.23, 7.105, 6.838], [7.258, 2.042, 5.269], [2.184, 5.177, 7.183], [3.678, 0.929, 7.12], [9.913, 2.411, 6.734], [0.573, 3.853, 6.89], [4.987, 5.459, 6.582], [7.68, 9.351, 6.783], [4.381, 7.154, 7.381], [0.994, 0.127, 5.881], [10.218, 0.599, 6.681], [8.079, 2.971, 6.749], [5.629, 1.426, 6.6], [6.286, 7.765, 7.385], [2.419, 8.978, 7.968], [6.467, 2.804, 7.964], [10.09, 6.826, 2.95], [9.985, 6.903, 2.0], [9.552, 5.044, 5.396], [6.706, 1.677, 2.732], [6.159, 1.301, 2.038], [6.772, 5.285, 3.134], [2.513, 8.651, 3.381], [1.832, 8.44, 2.737], [3.297, 10.146, 3.561], [2.44, 5.514, 9.318], [0.592, 8.456, 7.877], [3.384, 7.385, 8.959], [10.18, 5.545, 8.375], [6.998, 5.753, 9.201], [10.277, 9.285, 9.108], [8.803, 8.303, 8.349], [6.653, 0.12, 7.961], [5.572, 4.549, 8.306], [2.945, 10.166, 9.359], [1.507, 2.232, 8.106], [2.949, 1.242, 8.876], [9.991, 0.293, 8.513], [4.222, 4.521, 9.707], [4.515, 1.617, 9.863], [8.892, 3.325, 9.354], [8.411, 4.87, 8.464], [7.148, 7.611, 9.182], [6.691, 1.313, 9.582], [4.133, 8.758, 10.14], [9.063, 0.713, 12.357], [1.093, 2.799, 12.183], [10.731, 2.082, 9.444], [4.766, 3.177, 10.838], [8.201, 7.834, 10.946], [1.678, 1.466, 10.71], [9.124, 5.143, 11.388], [8.383, 3.388, 11.322], [8.118, 10.882, 10.97], [0.997, 4.02, 10.253], [0.634, 7.951, 11.843], [1.751, 10.383, 11.021], [6.621, 3.013, 10.861], [6.014, 8.831, 10.106], [10.873, 9.478, 10.823], [8.293, 6.562, 12.251], [7.204, 9.359, 11.444], [10.585, 5.37, 10.275], [0.995, 6.665, 10.503], [3.813, 3.1, 12.962], [3.045, 8.638, 12.399], [9.913, 2.247, 11.417], [6.565, 9.65, 13.63], [0.261, 0.336, 13.665], [6.332, 5.884, 13.18], [9.94, 7.564, 13.705], [0.642, 4.369, 14.044], [7.936, 2.559, 13.676]], "held_atoms": [0, 1, 2, 3, 4, 5, 6, 7, 8, 9, 10, 11, 12, 13, 14, 15, 16, 17, 18, 19, 20, 21, 22, 23, 24, 25, 26, 27, 28, 29, 30, 31, 32, 33, 34, 35, 36, 37, 38, 39, 40, 41, 42, 43, 44, 45, 46, 47, 48], "kicked_atoms": [72, 88], "direction_of_the_kick": [0, 0, 1], "moves_of_over_0.2_Å_by_the_end_of_the_trial_at_18.08_eV": {"Zn 57": [0.12, -0.43, 1.12], "O 62": [-0.3, -0.39, 0.09], "O 63": [-0.26, -0.4, 0.15], "In 67": [-0.33, -0.07, 0.26], "Zn 68": [-0.17, 0.18, 0.05], "Zn 69": [0.31, -0.44, -0.73], "In 70": [-0.37, 0.04, 0.1], "Ga 72": [2.57, 0.25, 7.51], "O 73": [-0.19, -0.05, 0.12], "O 74": [-0.31, -0.01, 0.15], "Ga 76": [-0.01, 0.01, -0.24], "O 77": [-0.22, -0.17, 0.02], "O 78": [-0.34, -0.02, 0.05], "Zn 79": [-0.2, 0.08, 0.06], "O 82": [-0.2, -0.09, 0.17], "Ga 85": [-0.25, -0.06, 0.18], "Br 88": [0.7, -0.13, 5.92], "Br 89": [-0.19, 0.0, 0.09], "O 90": [-0.21, -0.07, 0.14], "Br 91": [-0.22, -0.01, 0.15], "Br 92": [-0.36, -0.1, -0.14], "Br 93": [0.22, -0.32, 0.43], "Br 94": [0.0, -0.32, 0.09], "Br 95": [1.4, -0.33, -0.13], "Br 96": [1.2, -0.01, 2.84]}}, "notes_on_the_results": {"doubts": ["A kick of 12.21 eV already tears Br off the Ga, which stays. So the kick that the Ga needs doesn't show how strongly it's held."]}, "run_times": ["r²SCAN relaxation in VASP (97 atoms): 1,021 s on 16 vCPUs (AMD EPYC).", "single point in VASP (r²SCAN), 6 runs (94 to 97 atoms): 267 to 2,652 s each on 16 vCPUs (AMD EPYC, Intel Xeon).", "single points of a free atom or molecule in VASP, in several spin states (r²SCAN), 3 runs (2 atoms): 63 to 67 s each on 16 vCPUs (AMD EPYC, Intel Xeon).", "a leg of a r²SCAN trajectory in VASP, 31 runs (97 atoms): 1,250 to 12,804 s each on 16 vCPUs (AMD EPYC, Intel Xeon).", "single points in VASP (r²SCAN, r²SCAN+rVV10, PBEsol, RPBE), 2 runs (95 to 97 atoms): 376 to 1,383 s each on 16 vCPUs (AMD EPYC, Intel Xeon).", "single points of a free atom or molecule in VASP, in several spin states (r²SCAN, r²SCAN+rVV10, PBEsol, RPBE) (2 atoms): 97 s on 16 vCPUs (Intel Xeon).", "r²SCAN single point in VASP, with Bader's charges by critic2 (97 atoms): 254 s on 16 vCPUs (AMD EPYC).", "single points in VASP (r²SCAN, HSE06), 2 runs (95 to 97 atoms): 1,453 to 2,487 s each on 16 vCPUs (AMD EPYC, Intel Xeon).", "single points of a free atom or molecule in VASP, in several spin states (r²SCAN, HSE06) (2 atoms): 121 s on 16 vCPUs (AMD EPYC)."]}